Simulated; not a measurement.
{"formula": "Rh2FeSn", "space_group": "I4/mmm", "property": "relaxed structure and ground state", "method": {"name": "optB86b-vdW", "program": "VASP 6.6.1", "in_general": "The crystal is relaxed with density functional theory in VASP, a plane-wave PAW code, using optB86b-vdW, a nonlocal van der Waals functional, with spin. DFT starts from a learned potential's guess (PET-MAD or PET-OMat) where that lies near the starting structure, and from the starting structure too where the guess goes far. A few collinear magnetic orders are tried wherever a moment survives, and the relaxation keeps the starting symmetry unless such an order lowers it. All this is at 0 K, for perfectly ordered crystals, without zero-point energy, spin–orbit coupling or a Hubbard U. VASP gives the energies, forces and stresses, and our own optimiser moves the atoms and the cell, with the stress corrected for the finite cutoff.", "caveats": ["This functional's exchange is a GGA's, which makes a magnetic insulator's gap far too narrow, or closes it. In our test rev-vdW-DF2 gave NiCl₂ 1.0 eV, where HSE06 gave 4.2."]}, "notes": ["This functional's exchange is a GGA's, which makes a magnetic insulator's gap far too narrow, or closes it. In our test rev-vdW-DF2 gave NiCl₂ 1.0 eV, where HSE06 gave 4.2."], "values": {"volume_Å3_per_atom": 14.9, "density_g_per_cm3": 10.59, "band_gap_eV": 0.0, "magnetic_order": "ferromagnetic", "net_spin_moment_μB_per_formula_unit": 3.86, "largest_atomic_spin_moment_μB": 3.11}, "structure": {"cell": {"a": 4.113, "c": 7.049}, "sites": [["Rh", "4d", 0, 0.5, 0.25], ["Fe", "2a", 0, 0, 0], ["Sn", "2b", 0, 0, 0.5]], "relaxed_in": "optB86b-vdW", "starting_structure": "a calculated one from the Materials Project", "before_relaxation": {"space_group": "I4/mmm", "cell": {"a": 4.131, "c": 7.022}, "sites": [["Rh", "4d", 0, 0.5, 0.25], ["Fe", "2a", 0, 0, 0], ["Sn", "2b", 0, 0, 0.5]]}}, "notes_on_the_results": {"notes": ["Relaxed Rh₂FeSn: space group I4/mmm, 4 atoms in the primitive cell, 14.90 Å³ per atom, 10.59 g/cm³", "Neighbours: Rh has 4 Fe at 2.71 Å, 4 Sn at 2.71 Å and 4 Rh at 2.91 Å [cuboctahedron]. Fe has 8 Rh at 2.71 Å and 4 Sn at 2.91 Å [cuboctahedron]. Sn has 8 Rh at 2.71 Å and 4 Fe at 2.91 Å [cuboctahedron].", "Elemental Fe couldn't be calculated in optB86b-vdW, so there is no formation energy.", "Magnetism: ferromagnetic, with a net moment of 3.86 μB per formula unit (μ₀M = 0.755 T). The moments within atomic spheres, whose radii are about 0.4 of each atom's shortest bond and so grow with it, are Rh 0.38, Fe 3.11 μB.", "This is the lowest state found from ten collinear starts. On the structure relaxed from parallel spins, rougher runs with fewer k-points give the states these energies in meV per Fe, by the share of Fe–Fe pairs that are opposed: parallel, 0; half at 4.12 Å, 1/4 at 4.56 Å and none at 7.03 Å, +52; none at 4.12 Å, half at 4.56 Å and all at 7.03 Å, +53; all at 4.12 Å, half at 4.56 Å and all at 7.03 Å, +59. With each relaxed and with the full k-points, the best other state of short period (all at 4.12 Å, half at 4.56 Å and none at 7.03 Å) lies 85 meV per Fe higher. An order that turns over less often, as with two layers up and two down, or unevenly, as with one spin in four, lies closer to parallel spins, at +52 meV per Fe in the rougher runs, but isn't counted as the best other state. At least one more order whose period is longer than the shortest in its direction lies closer too, and isn't counted either. The list leaves out further states, from +72 up.", "Band gap (optB86b-vdW): none, so it is a metal. The density of states at the Fermi level, averaged over about 0.1 eV, is 0.69 per eV per atom. Its spin polarisation is 55%, in favour of the minority spin."]}, "run_times": {"this_calculation": ["VASP, optB86b-vdW single point, 11 runs: from 33 s (4 atoms, 75 k-points, spin-polarised, light settings) to 36 min (8 atoms, 392 k-points, spin-polarised) on 16 vCPUs, summing to 72 min.", "VASP, optB86b-vdW single point, 4 runs (16 atoms, spin-polarised, light settings): from 4.8 min (108 k-points) to 7.3 min (128 k-points) on 32 vCPUs (AMD EPYC), summing to 24 min.", "The learned potential PET-OMat, finite-difference Hessian to precondition DFT's relaxation, 3 runs: from 9 s (8 atoms) to 12 s (4 atoms) on 4 vCPUs (AMD EPYC), summing to 31 s.", "VASP, optB86b-vdW relaxation, 4 runs (spin-polarised, 3 steps): from 2.3 min (4 atoms, 7×7×7 k-mesh) to 34 min (8 atoms, 192 k-points) on 16 vCPUs, summing to 55 min.", "VASP, optB86b-vdW single point with band energies (4 atoms, 2,025 k-points, bands at 199 k-points, spin-polarised): 4.0 min on 16 vCPUs (AMD EPYC).", "Together these used 48 vCPU-hours."]}}